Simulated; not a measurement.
{"formula": "Sr3AlHO4", "space_group": "I4/mcm", "property": "band gap", "method": {"name": "HSE06, without phonons or spin–orbit coupling, but for the values that name the coupling", "program": "dft"}, "notes": ["Coordinates of k are in the reciprocal axes of the conventional cell."], "structure": {"cell": {"a": 6.735, "c": 11.178}, "sites": [["Sr", "4a", 0, 0, 0.25], ["Sr", "8h", 0.1681, 0.6681, 0], ["Al", "4b", 0, 0.5, 0.25], ["O", "16l", 0.1428, 0.6428, 0.3518], ["H", "4c", 0, 0, 0]], "relaxed_in": "r²SCAN", "starting_structure": "a calculated one from the Open Quantum Materials Database"}, "values": {"band_gap_eV": 6.05, "gap_type": "indirect, but nearly direct", "valence_top_at": "Γ", "conduction_bottom_at": "zone-boundary point k = (0.5, 0.5, 0)", "least_direct_gap_eV": 6.06, "least_direct_gap_at": "Γ", "band_gap_with_spin_orbit_eV": 6.05}, "ground_state": {"method": "r²SCAN", "program": "dft", "energy_above_hull_meV_per_atom": 0, "band_gap_eV": 5.2, "magnetic_order": "none"}, "notes_on_the_results": {"notes": ["Spin–orbit coupling doesn't change the gap in r²SCAN on this structure, and so is taken not to change HSE06's."], "on_the_method": {"known_error": "In our tests on 19 crystals other than halides to which it gave over 6 eV, HSE06 missed the measured gap, mostly an edge of absorption, by 0.65 eV on average, and was usually too narrow."}}, "run_times": {"this_property": ["HSE06 single point with band energies (18 atoms, 3×3×3 k-mesh, bands at 4 k-points): 15 s on 16 vCPUs (AMD EPYC).", "r²SCAN+SOC single point with band energies (18 atoms, 32 k-points, with a search for the band edges over many further k-points): 20 s on 16 vCPUs (AMD EPYC).", "Together these used 9.3 vCPU-minutes.", "Of these, the runs added for a study of the band edges with spin–orbit coupling (methods run: r²SCAN+SOC) used 5.3 vCPU-minutes.", "A calculation may also rest on runs that weren't added for it."]}}